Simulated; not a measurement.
{"formula": "CdCr2Se4", "space_group": "Fd-3m", "property": "the electronic and static permittivities, Born charges and optical vibrations at Γ", "method": {"name": "the dielectric response, starting from the crystal as relaxed in RPBE", "program": "our DFT code", "run_in": "RPBE", "as_run": ["Our DFT code calculated the response to a field and the vibrations at Γ by perturbation theory in RPBE, for the relaxed crystal, in its magnetic order. The k-mesh may be coarse for the vibrations. It wasn't refined further, since a small error in their forces would change the static permittivity by under 4%."], "by_quantity": ["birefringence: RPBE, of the electrons alone, at long wavelengths; in size", "refractive index: RPBE, of the electrons alone, at long wavelengths"], "in_general": "Perturbation theory gives the electronic permittivity and, except in most magnets, the Born charges. Where it can't take the ground state's functional, another stands in. Harmonic vibrations give the ions' part. Against measurements, r²SCAN's electronic permittivity was typically 5% off (HSE06's 2%), at worst 31% high or 66% low, and the top frequency 3%. Across 120 crystals, r²SCAN's static permittivity was typically 4% off below 20, and 21% above. Our DFT code gives the electrons' response and force constants. A repeat uses VASP. Our own scripts take slopes where runs give only forces or Berry phases, impose symmetry and sum rules, find the modes, and apply Gonze and Lee's formulas.", "caveats": ["In our tests r²SCAN's ε∞ was 7% above measurement in GaAs, but 29% in Cu₂O, whose band edge has d states."]}, "caution": "Some of these results are doubtful; see the notes after them.", "structure": {"origin_choice": 2, "cell": {"a": 10.992}, "sites": [["Cd", "8a", 0.125, 0.125, 0.125], ["Cr", "16d", 0.5, 0.5, 0.5], ["Se", "32e", 0.2658, 0.2658, 0.2658]], "relaxed_in": "RPBE", "starting_structure": "a measured one from the Crystallography Open Database"}, "values": {"electronic_permittivity": 12.15, "static_permittivity": 15.2, "refractive_index": 3.485, "birefringence": 0, "lowest_optical_vibration_at_Γ_in_cm⁻¹": 74, "highest_vibration_at_Γ_without_the_longitudinal_shift_in_cm⁻¹": 266, "highest_vibration_at_Γ_with_the_longitudinal_shift_in_cm⁻¹": 266}, "notes_on_the_results": {"notes": ["Our DFT code calculated the response to a field and the vibrations at Γ by perturbation theory in RPBE, for the relaxed crystal, in its magnetic order. The k-mesh may be coarse for the vibrations. It wasn't refined further, since a small error in their forces would change the static permittivity by under 4%.", "Electronic permittivity ε∞, with the ions held: 12.15. Well below the gap and above the vibrations, the mean gives a refractive index of 3.485. In RPBE, whose gaps are usually too narrow, the least direct gap is only 0.67 eV, so the index and the figures that follow from it may be too large. In our tests r²SCAN's ε∞ was 7% above measurement in GaAs, but 29% in Cu₂O, whose band edge has d states.", "Born charges in e, as means over directions: Cd +2.46, Cr +1.93 (principal values +1.10, +1.10 and +3.61), Se −1.58.", "Static permittivity, with the ions free and the cell held: 15.2. Of the 3.01 that the ions add to the mean, 1.66 comes from the vibration at 235 cm⁻¹ (kinetic energy 76% Cr and 23% Se), 0.91 from that at 74 cm⁻¹ (52% Cd, 35% Se and 12% Cr) and 0.37 from that at 165 cm⁻¹ (60% Se, 26% Cd and 14% Cr). The polar vibrations' mean frequency, weighted by what each adds and taken over inverse squares, is 120 cm⁻¹.", "Optical vibrations at Γ, without the longitudinal shift, in cm⁻¹: 74* (×3), 77 (×3), 85 (×3), 126 (×3), 137 (×2), 137 (×2), 151 (×3), 165* (×3), 190 (×3), 194, 206 (×2), 209, 215 (×3), 235* (×3), 258* (×3), 266. Those marked * are infrared-active. The lowest one's kinetic energy is 52% Cd, 35% Se and 12% Cr, and the highest one's 94% Cr. With the field that a long polar wave brings, the polar vibrations reach 260 cm⁻¹ at most, so the highest frequency is still the 266 of one that isn't polar."], "on_the_method": {"caveats": ["In RPBE, whose gaps are usually too narrow, the least direct gap is only 0.67 eV, so the index and the figures that follow from it may be too large."]}}, "run_times": {"this_calculation": ["Our DFT code, RPBE DFPT Γ-point phonons, permittivity and Born charges with their ground state (14 atoms, 5×5×5 k-mesh, 10×10×10 k-mesh for the field's response in a reduced basis, spin-polarised): 13 min on 16 vCPUs (Intel Xeon)."]}}